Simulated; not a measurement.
{"formula": "In2Se3", "space_group": "Cc", "property": "surface energy and band edges", "of": {"face": "(0 1 0)", "termination": "In, with Se at 0.14 Å beneath it as cut"}, "method": {"name": "r²SCAN+rVV10 on a slab, with HSE06 for the band edges that are marked so", "program": "dft", "known_error": "In our tests on ten faces, ionisation energies were on average 0.4 eV off in HSE06 and 0.8 in r²SCAN, and up to 1.1 and 1.7 too low (MgO), and seven faces' affinities 0.3 and 0.4 eV off on average, and up to 0.9 and 1.2; the surface energy is untested."}, "notes": ["The band edges are the crystal's own, and leave out the face's states in the gap.", "The cut parts a slightly buckled plane of atoms, and a face that ends in the whole plane can have very different values.", "The cut breaks 12.7 In–Se (2.63 to 2.64 Å) bonds per nm², for the two new faces together.", "The slab is bare and stoichiometric. A learned potential (PET-OMat) chose its cut and starting positions, from which r²SCAN+rVV10 relaxed it, with its middle held. A reconstruction may have been missed."], "caution": "Some of these results are doubtful; see the notes after them.", "structure": {"cell": {"a": 7.093, "b": 12.275, "c": 7.077, "beta": 109.23}, "sites": [["In", "4a", 0, 0.0847, 0], ["In", "4a", 0.0281, 0.2558, 0.5036], ["Se", "4a", 0.1249, 0.4243, 0.3517], ["Se", "4a", 0.138, 0.2669, 0.8956], ["Se", "4a", 0.1781, 0.0801, 0.3912]], "relaxed_in": "r²SCAN+rVV10", "starting_structure": "a calculated one from the Alexandria database", "slab": {"atoms": 40, "thickness_A": 24.5, "surface_cell": {"a": 7.08, "b": 7.09, "gamma": 109.2}}}, "values": {"surface_energy_J_per_m2": 0.54, "ionisation_energy_eV": 6.36, "electron_affinity_eV": 5.36, "ionisation_energy_hse06_eV": 6.7, "electron_affinity_hse06_eV": 5.22, "gap_at_face_eV": 0.9, "filled_surface_states_above_valence_top_eV": 0.1, "tensile_surface_stress_averaged_over_directions_N_per_m": 0.0, "outer_atoms_move_out_from_slab_middle_A": {"In": -1.63}}, "measured": ["Measured on In2Se3 (α): electron affinity 3.6 eV (nanostructure, 57 nm thick nanosheet)."], "ground_state": {"method": "r²SCAN+rVV10", "program": "dft", "energy_above_hull_meV_per_atom": 9, "magnetic_order": "none"}, "notes_on_the_results": {"notes": ["Relaxing forms new In–Se bonds of 2.53 Å in place of severed ones.", "It moves Se atoms by up to 2.3 Å, so the values are of a face that has rearranged, and may no longer end as it was cut.", "Another cut of this face gives 0.48 J/m².", "The remaining notes are on the crystal's structure and ground state.", "The crystal lies 9 meV per atom above another structure of this formula, one built by analogy with a form of In₂S₃, in space group I4_1/amd.", "At its size, the gap in r²SCAN+rVV10 is typically 20 to 40% too narrow, by our tests, and can be under half the real one."]}, "run_times": {"this_property": ["The learned potential PET-OMat, first guess at the structure, which DFT may not use (10 atoms): 8 s on 4 vCPUs (Intel Xeon).", "The learned potential PET-OMat, screening and relaxations of candidate slabs, 4 runs (at most 128 atoms): from 50 s (1 face) to 5.5 min (14 faces) on 16 vCPUs, summing to 8.8 min.", "r²SCAN+rVV10 relaxation in a fixed cell, 8 runs (cell with vacuum): from 24 s (30 atoms, 9 k-points, 5 steps) to 2.7 min (40 atoms, 36 k-points, 6 steps) on 16 vCPUs (AMD EPYC), summing to 8.0 min.", "r²SCAN+rVV10 single point, 26 runs: from 8 s (20 atoms, 24 k-points) to 4.6 min (60 atoms, 40 k-points, cell with vacuum) on 16 vCPUs, summing to 34 min.", "r²SCAN+rVV10 single point, 6 runs: from 13 s (10 atoms, 36 k-points) to 28 s (30 atoms, 4 k-points, cell with vacuum) on 4 vCPUs (AMD EPYC), summing to 1.9 min.", "r²SCAN+rVV10 single point with band energies, 2 runs (40 atoms, 9 k-points, bands at 20 k-points, cell with vacuum): 55 s each on 16 vCPUs (AMD EPYC).", "r²SCAN+rVV10 single point with band energies, 2 runs (10 atoms, bands at 1 k-point): 9 s (3×3×3 k-mesh) and 14 s (4×4×4 k-mesh) on 4 vCPUs (AMD EPYC).", "HSE06 single point (10 atoms, 4×4×4 k-mesh): 27 s on 16 vCPUs (AMD EPYC).", "HSE06 single point, 3 runs (30 atoms, cell with vacuum): from 47 s (4 k-points) to 2.6 min (9 k-points) on 16 vCPUs (AMD EPYC), summing to 4.2 min.", "Together these used 15 vCPU-hours.", "These runs were for 8 cuts of its faces together."]}}